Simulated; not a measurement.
{"material": "amorphous Ga₆₃Sn₃₇ oxide", "family": "amorphous oxide semiconductors", "design": {"base": "Ga", "second": "Sn", "second_percent": 37, "third": null, "third_percent": 0, "fourth": null, "fourth_percent": 0}, "nominal_atomic_percent": {"Ga": 23.46, "O": 62.76, "Sn": 13.78}, "method": "One cell of this glass, which learned potentials quenched from the melt and DFT then relaxed. One cell's values scatter about the glass's. Springs kept the hot anions from pairing. So fast a quench leaves more disorder than a real glass has, and the composition may really crystallise or unmix. VASP then calculated the cells in r²SCAN+rVV10 at one k-point, without spin. A cell counts as relaxed if no force is over 0.15 eV/Å. A learned potential proposes how the ions follow a strain or a field, and directions in which it slides are pinned. That can leave one cell's modulus a fifth too high. The moduli are Voigt's averages, an upper bound. Neighbours are counted within 1.32 times the cation's usual distance to its three nearest anions, and their means are over the cations. The mean bond length averages each kind of bond's median. The formation energy is from the elements' crystals and molecules, whose runs had their own cutoff and k-meshes, with no correction. The electrons' responses are plain r²SCAN's. ε∞ is from our DFT code, by perturbation theory on a 3×3×3 mesh, with the cells as VASP had relaxed them. The ions' part of κ is VASP's, with Born charges from a finite field at one k-point. The spectrum is VASP's, of independent electrons on a 3×3×3 mesh, with the empty bands raised by HSE06's shift. Tauc's line is fitted where α is 30,000 to 200,000 per cm, and no gap is given where it ends well below the cells' lowest transitions. The index is at 633 nm, from our DFT code's ε∞, with that spectrum's dispersion.", "check_against_measurements": {"summary": "Against measurements on dense films and bulk glasses of oxides and oxynitrides, this method's mean error, and its root-mean-square error in a change, were: density 1% low and 5% (45 cases); Young's modulus 18% low and 21% (29 cases); index 1% high and 3% (34 cases); dielectric constant κ 3% low and 37% (76 cases); Tauc gap 13% low and 23% (31 cases, and 1 with no value). Over amorphous materials of all sorts, they were 1% high and 2% for 50 bond lengths, and 1% high and 13% for 53 coordination numbers. No formation energy or thermal conductivity was compared. Those cases had ε∞ from VASP's finite field at one k-point, so the index and κ with our DFT code's ε∞ haven't been compared with measurements.", "properties": {"density": {"bar": "met", "least_change_taken_as_resolved": "12%"}, "Young's modulus": {"bar": "missed, with an error in a change of 21% (23% among films), against a bar of 11% and 64% for predicting no change", "least_change_taken_as_resolved": "26%"}, "refractive index": {"bar": "missed, with an error in a change of 4.1% among films, against a bar of 3.5% and 19% for predicting no change", "least_change_taken_as_resolved": "7%"}, "dielectric constant κ": {"bar": "missed, with an error in a change of 37% (45% among films), against a bar of 15% and 90% for predicting no change", "least_change_taken_as_resolved": "57%"}, "mean bond length": {"bar": "missed, with an error in a change of 2.7% among films, against a bar of 2% and 22% for predicting no change", "least_change_taken_as_resolved": "4%"}, "mean coordination number": {"bar": "missed, with an error in a change of 13% (15% among films), against a bar of 10% and 69% for predicting no change", "least_change_taken_as_resolved": "17%"}}}, "atoms_in_the_cell": {"Ga": 24, "O": 64, "Sn": 14}, "density_g_per_cm3": 5.95, "youngs_modulus_gpa": 132.59, "mean_coordination": 5.263, "mean_bond_length_angstrom": 1.979, "formation_energy_ev_per_atom": -1.901, "static_dielectric_constant": 12.296, "refractive_index": 2.022, "bulk_modulus_gpa": 113.14, "shear_modulus_gpa": 50.813, "electronic_dielectric_constant": 3.941, "hse06_gap_between_levels_at_gamma_ev": 2.879, "failures": [], "structure_from_the_learned_potential": {"cubic_cell_side_angstrom": 10.673, "positions_angstrom": {"Ga": [[6.61, 2.236, 4.941], [7.783, 9.926, 3.881], [2.379, 1.949, 9.567], [6.541, 0.493, 1.355], [4.119, 8.833, 6.51], [4.917, 3.579, 9.198], [0.755, 9.614, 9.202], [0.232, 1.832, 7.699], [1.924, 10.097, 4.6], [6.513, 8.22, 0.971], [10.511, 10.237, 2.376], [9.75, 7.429, 4.024], [3.574, 6.126, 7.888], [9.94, 1.458, 10.586], [8.583, 2.28, 2.526], [10.479, 1.911, 4.932], [8.902, 9.007, 6.986], [8.182, 9.545, 9.704], [9.94, 5.032, 1.392], [1.96, 7.441, 10.596], [9.213, 6.976, 9.88], [6.519, 6.595, 8.573], [0.952, 4.994, 9.156], [1.079, 2.713, 2.042]], "O": [[10.271, 5.48, 10.292], [3.599, 0.59, 10.376], [6.784, 9.627, 2.363], [3.408, 3.29, 10.421], [8.03, 6.378, 4.168], [2.149, 4.047, 4.15], [1.369, 0.662, 8.598], [9.934, 3.817, 5.75], [0.688, 6.022, 4.921], [6.679, 2.662, 9.079], [0.579, 5.748, 7.473], [0.997, 1.903, 0.355], [7.498, 6.126, 6.838], [4.947, 8.402, 4.788], [7.791, 5.59, 9.525], [0.27, 7.895, 9.956], [5.814, 5.474, 4.853], [9.292, 0.734, 1.62], [7.983, 10.348, 7.997], [2.496, 7.112, 1.673], [4.728, 2.583, 5.13], [0.127, 9.146, 7.461], [6.527, 10.254, 10.41], [5.652, 4.161, 0.294], [9.375, 9.12, 3.324], [5.101, 5.249, 8.44], [7.105, 2.251, 1.358], [3.873, 2.355, 8.162], [7.766, 1.117, 3.925], [8.315, 7.97, 8.515], [3.132, 10.446, 5.94], [9.565, 1.186, 6.407], [4.68, 10.079, 7.838], [1.275, 9.9, 1.341], [2.496, 5.983, 9.477], [10.269, 2.773, 3.249], [1.266, 2.299, 6.097], [9.841, 10.365, 9.967], [2.609, 8.866, 9.615], [9.379, 2.203, 8.876], [3.133, 4.859, 6.53], [5.687, 7.782, 9.923], [8.028, 5.201, 1.495], [4.871, 4.226, 2.84], [5.356, 7.496, 7.229], [5.803, 7.035, 2.271], [9.341, 3.224, 0.751], [3.387, 6.357, 3.939], [4.925, 1.075, 1.98], [1.2, 8.453, 4.672], [7.338, 3.202, 6.416], [0.609, 0.491, 3.913], [9.575, 7.603, 5.869], [6.299, 0.934, 6.316], [3.23, 9.783, 3.328], [7.557, 3.661, 3.838], [2.79, 7.621, 7.028], [1.239, 3.31, 8.546], [8.282, 8.145, 0.41], [1.086, 4.514, 1.666], [2.739, 2.028, 2.331], [4.415, 9.099, 1.161], [10.403, 6.514, 2.535], [7.526, 9.08, 5.51]], "Sn": [[0.85, 7.536, 6.433], [6.641, 5.295, 2.903], [4.435, 2.926, 1.421], [7.587, 3.835, 10.542], [1.617, 5.86, 3.1], [4.352, 1.17, 6.708], [6.497, 7.322, 5.542], [4.04, 4.483, 4.729], [8.246, 4.775, 5.609], [3.071, 0.093, 1.591], [7.833, 1.625, 7.635], [1.196, 4.351, 6.048], [4.047, 7.969, 2.901], [4.543, 9.514, 9.751]]}}, "structure_relaxed_by_dft": {"cubic_cell_side_angstrom": 10.675, "positions_angstrom": {"Ga": [[6.608, 2.247, 4.94], [7.779, 9.929, 3.891], [2.385, 1.953, 9.573], [6.565, 0.486, 1.366], [4.108, 8.848, 6.506], [4.918, 3.586, 9.208], [0.767, 9.612, 9.202], [0.234, 1.828, 7.703], [1.914, 10.105, 4.594], [6.515, 8.21, 0.971], [10.512, 10.237, 2.359], [9.728, 7.43, 4.015], [3.594, 6.149, 7.874], [9.946, 1.46, 10.592], [8.58, 2.293, 2.528], [10.471, 1.921, 4.93], [8.895, 9.007, 6.988], [8.187, 9.548, 9.709], [9.949, 5.021, 1.396], [1.976, 7.443, 10.602], [9.223, 6.974, 9.886], [6.523, 6.589, 8.579], [0.974, 4.998, 9.168], [1.1, 2.721, 2.061]], "O": [[10.277, 5.468, 10.294], [3.613, 0.598, 10.382], [6.778, 9.609, 2.373], [3.412, 3.298, 10.44], [8.014, 6.388, 4.159], [2.145, 4.043, 4.145], [1.377, 0.656, 8.599], [9.936, 3.833, 5.736], [0.7, 6.018, 4.928], [6.681, 2.657, 9.086], [0.591, 5.749, 7.481], [1.005, 1.899, 0.368], [7.493, 6.136, 6.843], [4.949, 8.409, 4.779], [7.804, 5.583, 9.526], [0.28, 7.889, 9.954], [5.813, 5.472, 4.861], [9.266, 0.727, 1.617], [7.978, 10.357, 8.003], [2.491, 7.119, 1.687], [4.724, 2.593, 5.14], [0.119, 9.151, 7.456], [6.53, 10.264, 10.411], [5.66, 4.175, 0.302], [9.375, 9.128, 3.329], [5.112, 5.247, 8.434], [7.091, 2.267, 1.358], [3.872, 2.356, 8.168], [7.766, 1.12, 3.926], [8.312, 7.967, 8.518], [3.128, 10.465, 5.933], [9.555, 1.19, 6.407], [4.681, 10.091, 7.841], [1.287, 9.891, 1.332], [2.525, 5.99, 9.48], [10.27, 2.79, 3.246], [1.265, 2.302, 6.096], [9.851, 10.363, 9.976], [2.624, 8.869, 9.607], [9.381, 2.203, 8.88], [3.139, 4.859, 6.531], [5.691, 7.784, 9.92], [8.03, 5.194, 1.5], [4.874, 4.218, 2.846], [5.329, 7.492, 7.231], [5.789, 7.026, 2.268], [9.346, 3.215, 0.754], [3.388, 6.361, 3.945], [4.941, 1.063, 1.994], [1.196, 8.451, 4.666], [7.351, 3.212, 6.422], [0.599, 0.501, 3.9], [9.568, 7.587, 5.869], [6.299, 0.939, 6.319], [3.228, 9.78, 3.328], [7.559, 3.667, 3.837], [2.775, 7.632, 7.013], [1.243, 3.305, 8.556], [8.29, 8.141, 0.419], [1.105, 4.522, 1.666], [2.761, 2.026, 2.344], [4.41, 9.094, 1.156], [10.402, 6.503, 2.542], [7.52, 9.079, 5.521]], "Sn": [[0.839, 7.538, 6.43], [6.636, 5.296, 2.897], [4.461, 2.915, 1.422], [7.594, 3.836, 10.544], [1.614, 5.867, 3.107], [4.352, 1.177, 6.71], [6.481, 7.322, 5.545], [4.036, 4.487, 4.729], [8.244, 4.788, 5.61], [3.079, 0.097, 1.596], [7.83, 1.629, 7.638], [1.199, 4.353, 6.057], [4.046, 7.971, 2.898], [4.553, 9.526, 9.753]]}}, "run_times": ["r²SCAN response to a field in our DFT code, 4 runs (102 atoms): 26 to 28 s each on one H100."]}